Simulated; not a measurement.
{"formula": "Ca4Sb2O", "space_group": "I4/mmm", "property": "Mössbauer parameters", "of": {"nucleus": "121Sb"}, "method": {"name": "r²SCAN+rVV10", "program": "dft", "known_error": "In our tests its isomer shifts missed 16 measured ones by 0.5 mm/s on average, and its quadrupole couplings missed 83 measured ones of various elements, three of them Sb's, by 10% in the median."}, "notes": ["The parameters are for atoms at rest. The coupling is eQVzz, for a tabulated quadrupole moment Q of −543 mb (Stone, IAEA, INDC(NDS)-0833, 2021).", "The isomer shift is against InSb, from the density at the nucleus by a straight line that is fitted to measured shifts. In our tests that line put InSb itself at +0.47 mm/s, and not at zero. How well it ranks similar crystals hasn't been tested.", "Spin–orbit coupling is left out, which can move the gradients at and beside Sb. In our tests it moved some heavy elements' by next to nothing, and Bi's in Bi₂Se₃ by over half.", "The remaining notes are on the crystal's structure and ground state.", "The gap in r²SCAN+rVV10 is typically 20 to 30% too narrow, by our tests.", "With spin–orbit coupling a gap in r²SCAN+rVV10 is usually too narrow, so it needn't be nearer the real one than the gap without."], "structure": {"cell": {"a": 4.669, "c": 16.207}, "sites": [["Ca", "4c", 0, 0.5, 0], ["Ca", "4e", 0, 0, 0.1651], ["Sb", "4e", 0, 0, 0.3607], ["O", "2a", 0, 0, 0]], "relaxed_in": "r²SCAN+rVV10", "starting_structure": "a measured one from the Crystallography Open Database"}, "values": {"sites": {"Sb": {"isomer_shift_mm_per_s": 1.82, "quadrupole_coupling_mm_per_s": 1.3, "Vzz_1e21_V_per_m2": -2.96, "asymmetry": 0, "Vzz_axis": "along c (towards a neighbouring Ca)"}}}, "ground_state": {"method": "r²SCAN+rVV10", "program": "dft", "energy_above_hull_meV_per_atom": 0, "magnetic_order": "none"}, "notes_on_the_results": {"notes": ["By Löwdin's projections, Sb's valence shell holds 1.55 s and 4.28 p electrons, of which the p orbital along the axis of Vzz holds 1.44 electrons, and the two across it 1.42 each on average. These counts move charge from anions to cations, so they compare only between sites with like neighbours, and to about 0.03 electron. So small an imbalance says little about the gradient. In a few test crystals an s electron was worth about −19 mm/s of shift, and a p electron +1."]}, "run_times": {"this_property": ["r²SCAN+rVV10 single point with electric field gradients (7 atoms, 243 k-points): 12 s on 4 vCPUs (AMD EPYC).", "r²SCAN+rVV10 single point (7 atoms, 243 k-points): 9 s on 4 vCPUs (AMD EPYC).", "Together these used 84 vCPU-seconds."]}}